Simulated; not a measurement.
{"material": "amorphous Ge₁₇Sn₁₄Se₆₉", "family": "selector and phase-change alloys", "design": {"base": "Se", "second": "Ge", "second_percent": 17, "third": "Sn", "third_percent": 14, "fourth": null, "fourth_percent": 0}, "nominal_atomic_percent": {"Ge": 17.0, "Se": 69.0, "Sn": 14.0}, "method": "One cell of this glass, which learned potentials quenched from the melt and DFT then relaxed. One cell's values scatter about the glass's. The melts were cooled under a load, which was chosen to bring six trial glasses near their measured densities. So fast a quench leaves more disorder than a real glass has, and the composition may really crystallise or unmix. VASP then calculated the cells in r²SCAN+rVV10 at one k-point, without spin. A cell counts as relaxed if no force is over 0.15 eV/Å. A learned potential proposes how the ions follow a strain or a field, and directions in which it slides are pinned. That can leave one cell's modulus a fifth too high. The moduli are Voigt's averages, an upper bound. Neighbours are counted within 0.4 Å of the sum of their covalent radii but not across four-membered rings, and their means are over the atoms. The mean bond length averages each kind of bond's median. The formation energy is from the elements' crystals and molecules, whose runs had their own cutoff and k-meshes, with no correction. The electrons' responses are plain r²SCAN's. The spectrum is of independent electrons on a finer mesh, with the empty bands raised by HSE06's shift. Tauc's line is fitted where α is 100,000 to 400,000 per cm. The index is at 1550 nm, from that spectrum alone. The index leaves out the defects' absorption, below the Tauc gap or under 0.25 eV in r²SCAN. A nearly gapless cell's index can be a fifth from the others'.", "check_against_measurements": {"summary": "Against measurements on chalcogenide films and glasses, this method's mean error, and its root-mean-square error in a change, were: density 3% low and 4% (32 cases, and 1 with no value); Young's modulus 14% low and 20% (32 cases); index 7% high and 11% (18 cases); dielectric constant κ 4% high and 24% (8 cases, and 2 with no value); Tauc gap 22% low and 29% (27 cases). Over amorphous materials of all sorts, they were 1% high and 2% for 50 bond lengths, and 1% high and 13% for 53 coordination numbers. Between like materials the Tauc gap did no better than predicting no change. There were too few cases to judge dielectric constant κ. No formation energy or thermal conductivity was compared.", "properties": {"density": {"bar": "met", "least_change_taken_as_resolved": "10%"}, "Young's modulus": {"bar": "missed, with an error in a change of 20%, against a bar of 13% and 44% for predicting no change", "least_change_taken_as_resolved": "22%"}, "refractive index": {"bar": "missed, with an error in a change of 11%, against a bar of 3.5% and 22% for predicting no change", "least_change_taken_as_resolved": "13%"}, "mean bond length": {"bar": "missed, with an error in a change of 2.7% among films, against a bar of 2% and 22% for predicting no change", "least_change_taken_as_resolved": "4%"}, "mean coordination number": {"bar": "missed, with an error in a change of 13% (15% among films), against a bar of 10% and 69% for predicting no change", "least_change_taken_as_resolved": "17%"}}, "failed": {"Tauc gap, between like materials": "an error in a change of 29%, against a bar of 9% and 24% for predicting no change"}}, "atoms_in_the_cell": {"Ge": 17, "Se": 69, "Sn": 14}, "density_g_per_cm3": 4.579, "youngs_modulus_gpa": 16.747, "mean_coordination": 2.6, "mean_bond_length_angstrom": 2.463, "formation_energy_ev_per_atom": -0.213, "bulk_modulus_gpa": 13.194, "shear_modulus_gpa": 6.499, "failures": [], "structure_from_the_learned_potential": {"cubic_cell_side_angstrom": 14.391, "positions_angstrom": {"Ge": [[10.215, 9.717, 2.11], [7.454, 11.113, 0.648], [14.324, 3.021, 11.653], [6.21, 7.764, 3.989], [8.672, 11.796, 8.262], [0.278, 12.32, 2.257], [6.223, 4.557, 11.152], [0.23, 8.788, 6.798], [3.868, 1.433, 4.21], [6.562, 1.044, 11.066], [12.787, 2.349, 6.45], [13.967, 6.267, 12.712], [4.362, 8.958, 0.829], [0.781, 5.623, 1.519], [2.142, 10.927, 12.565], [13.156, 9.152, 12.152], [9.208, 6.867, 3.935]], "Se": [[7.009, 5.81, 13.047], [8.101, 8.697, 5.028], [11.011, 7.508, 2.51], [4.904, 8.794, 7.058], [4.661, 6.843, 5.636], [9.433, 13.342, 6.588], [11.426, 12.769, 10.004], [8.443, 7.231, 11.84], [14.193, 11.294, 12.296], [4.764, 3.414, 5.254], [1.236, 7.566, 2.782], [4.614, 6.636, 0.76], [12.696, 7.767, 14.019], [1.642, 5.762, 13.669], [8.082, 9.03, 1.401], [13.632, 13.872, 0.782], [12.971, 4.93, 1.658], [2.162, 3.962, 2.499], [8.16, 6.406, 7.564], [4.783, 9.547, 3.121], [13.894, 10.299, 8.495], [14.151, 4.185, 6.111], [11.031, 9.556, 11.248], [4.848, 2.618, 11.569], [12.533, 4.442, 12.157], [2.135, 9.488, 0.067], [10.482, 11.021, 4.042], [7.286, 5.952, 2.83], [1.593, 7.05, 7.614], [3.361, 10.14, 10.656], [11.973, 1.657, 4.267], [2.595, 12.192, 2.786], [4.729, 5.832, 9.847], [11.751, 6.36, 8.747], [7.866, 1.783, 4.197], [3.613, 3.104, 7.274], [4.472, 1.516, 1.942], [8.359, 1.557, 12.558], [7.0, 12.576, 2.565], [5.536, 10.485, 13.786], [1.244, 4.038, 9.964], [9.817, 3.755, 1.29], [11.272, 2.074, 0.532], [9.12, 11.781, 13.54], [10.27, 5.241, 5.327], [7.047, 0.859, 8.736], [6.281, 11.478, 7.963], [3.056, 13.882, 9.097], [13.736, 0.32, 7.261], [1.582, 1.178, 4.585], [13.502, 0.843, 11.193], [5.011, 14.059, 5.41], [10.507, 14.366, 1.401], [13.667, 12.931, 4.336], [0.227, 7.736, 10.949], [7.178, 8.963, 10.918], [6.792, 1.6, 0.012], [8.286, 3.91, 10.121], [9.119, 12.714, 10.397], [13.706, 10.196, 1.776], [7.559, 4.192, 7.931], [1.384, 2.604, 13.528], [12.605, 8.157, 5.703], [9.551, 9.645, 7.683], [10.956, 2.565, 7.949], [6.125, 13.205, 11.878], [2.78, 13.239, 12.83], [11.121, 11.015, 0.302], [1.371, 9.913, 5.133]], "Sn": [[4.696, 0.837, 7.7], [13.973, 2.478, 2.124], [8.068, 0.507, 1.97], [4.51, 13.372, 1.026], [3.399, 6.197, 3.154], [13.05, 10.298, 4.293], [9.951, 3.222, 3.823], [0.632, 0.186, 13.148], [14.127, 5.455, 8.366], [6.307, 7.619, 8.893], [1.915, 12.999, 5.453], [11.743, 8.986, 8.861], [11.292, 14.389, 8.027], [4.765, 12.196, 9.965]]}}, "structure_relaxed_by_dft": {"cubic_cell_side_angstrom": 14.465, "positions_angstrom": {"Ge": [[10.238, 9.744, 2.127], [7.485, 11.214, 0.672], [14.312, 3.082, 11.71], [6.101, 7.748, 4.148], [8.768, 11.866, 8.364], [0.241, 12.454, 2.197], [6.42, 4.361, 11.217], [0.116, 8.783, 6.742], [3.907, 1.503, 4.288], [6.678, 0.921, 11.074], [12.82, 2.391, 6.476], [14.019, 6.319, 12.736], [4.405, 9.019, 0.784], [0.887, 5.717, 1.403], [2.226, 11.025, 12.636], [13.241, 9.243, 12.262], [9.165, 6.93, 4.0]], "Se": [[7.349, 5.446, 13.146], [8.048, 8.745, 5.097], [10.981, 7.509, 2.547], [4.842, 8.761, 7.425], [4.534, 7.027, 5.831], [9.633, 13.32, 6.648], [11.577, 12.792, 10.062], [8.599, 6.988, 11.898], [14.336, 11.366, 12.339], [4.737, 3.476, 5.372], [1.381, 7.635, 2.648], [4.697, 6.758, 0.464], [12.836, 7.824, 14.127], [1.67, 5.825, 13.583], [8.094, 9.11, 1.409], [13.687, 14.023, 0.725], [13.153, 4.99, 1.598], [2.301, 4.029, 2.29], [8.147, 6.401, 7.657], [4.722, 9.503, 3.129], [13.793, 10.346, 8.383], [14.116, 4.293, 6.177], [11.075, 9.637, 11.428], [4.953, 2.466, 11.591], [12.527, 4.517, 12.232], [2.163, 9.634, 0.094], [10.57, 11.004, 4.081], [7.248, 5.997, 2.925], [1.493, 7.114, 7.684], [3.471, 10.197, 10.726], [12.014, 1.703, 4.305], [2.546, 12.323, 2.782], [4.846, 5.699, 10.083], [11.674, 6.447, 8.717], [7.878, 1.84, 4.223], [3.598, 3.079, 7.38], [4.647, 1.525, 2.05], [8.485, 1.466, 12.575], [6.965, 12.673, 2.572], [5.534, 10.662, 13.891], [1.111, 4.115, 9.99], [9.815, 3.848, 1.369], [11.152, 2.12, 0.504], [9.177, 11.828, 13.646], [10.27, 5.295, 5.374], [7.112, 0.78, 8.725], [6.4, 11.55, 7.968], [3.114, 13.9, 9.16], [13.879, 0.371, 7.25], [1.581, 1.308, 4.519], [13.441, 0.909, 11.305], [4.963, 14.146, 5.474], [10.485, 0.104, 1.576], [13.65, 13.034, 4.253], [0.137, 7.808, 10.95], [7.205, 8.764, 11.231], [6.891, 1.626, 14.37], [8.427, 3.771, 10.064], [9.261, 12.826, 10.478], [13.793, 10.307, 1.69], [7.571, 4.164, 7.925], [1.391, 2.654, 13.524], [12.737, 8.06, 5.447], [9.492, 9.634, 7.894], [11.053, 2.508, 8.068], [6.257, 13.161, 11.875], [2.8, 13.371, 12.866], [11.183, 11.133, 0.388], [1.303, 10.027, 5.17]], "Sn": [[4.729, 0.826, 7.777], [14.284, 2.598, 2.115], [7.988, 0.569, 1.988], [4.496, 13.468, 1.067], [3.632, 6.299, 2.978], [13.164, 10.327, 4.223], [9.993, 3.257, 3.879], [0.622, 0.227, 13.164], [14.071, 5.56, 8.432], [6.36, 7.527, 9.124], [1.748, 13.202, 5.456], [11.712, 9.037, 9.037], [11.467, 14.408, 8.075], [4.869, 12.222, 9.954]]}}, "run_times": ["melt and quench on a learned NEP in LAMMPS, and an anneal on PET-MAD-S 1.6, 6 runs (100 atoms): 1,146 to 1,347 s each on 4 vCPUs (AMD EPYC).", "r²SCAN+rVV10 relaxation in VASP, 6 runs (100 atoms): 515 to 937 s each on 16 vCPUs (AMD EPYC, Intel Xeon).", "r²SCAN response to a field in VASP, 4 runs (100 atoms): 1,128 to 2,707 s each on 16 vCPUs (AMD EPYC, Intel Xeon).", "r²SCAN+rVV10 force constants in VASP, 4 runs (100 atoms): 568 to 713 s each on 16 vCPUs (AMD EPYC, Intel Xeon).", "r²SCAN+rVV10 elastic constants in VASP, 6 runs (100 atoms): 695 to 1,497 s each on 16 vCPUs (AMD EPYC, Intel Xeon).", "HSE06 levels in VASP, 4 runs (100 atoms): 207 to 281 s each on 16 vCPUs (AMD EPYC).", "r²SCAN optical spectrum in VASP, 4 runs (100 atoms): 349 to 914 s each on 16 vCPUs (AMD EPYC, Intel Xeon)."]}